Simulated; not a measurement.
{"material": "amorphous Zr₆₁Al₂₀B₁₉", "family": "amorphous metals", "design": {"base": "Zr", "second": "Al", "second_percent": 20, "third": "B", "third_percent": 19, "fourth": null, "fourth_percent": 0}, "nominal_atomic_percent": {"Al": 20.0, "B": 19.0, "Zr": 61.0}, "method": "The learned potential PET-MAD-S 1.6 cooled 6 melts of about 100 atoms (starting temperature 3700 to 4000 K) at 100 to 110 K/ps, with its pressure corrected to DFT's, to 45% of their starting temperature, and then to 300 K in a few ps. r²SCAN then relaxed each glass's atoms and volume at 0 K. So fast a quench leaves more disorder than a real glass has, and the composition may really crystallise or unmix. VASP then calculated the cells in r²SCAN at one k-point, without spin. A cell counts as relaxed if no force is over 0.15 eV/Å. A learned potential proposes how the ions follow a strain, and directions in which it slides are pinned. That can leave one cell's modulus a fifth too high. The moduli are Voigt's averages, an upper bound. Neighbours are counted within the mean of their solid-angle shells (but within 0.4 Å of the sum of their covalent radii for a pair of B or P with B, Si, P or Ge), and their means are over the atoms. The mean bond length averages each kind of bond's median. In the list of neighbours alone, the pairs of Zr with any metal are instead counted up to the first minimum in each pair's radial distribution function, pooled over our metallic glasses: 3.84 Å for Al–Zr and 4.18 Å for Zr–Zr. Those minima are broad, and cutoffs that were 0.1 Å shorter would lower the count around Zr by 2%. The longest of those pairs needn't touch. The solid-angle shells leave out a large atom's furthest neighbours, so the mean coordination number is under this list's average of 12.9, and the mean bond length is shorter than it would be over this list's pairs. Counts up to those minima weren't in the check against measurements. The formation energy is from the elements' crystals and molecules, whose runs had their own cutoff and k-meshes, with no correction.", "check_against_measurements": {"summary": "Against measurements on amorphous metals, this method's mean error, and its root-mean-square error in a change, were: density 3% high and 9% (31 cases); Young's modulus 9% low and 17% (58 cases, and 2 with no value). Over amorphous materials of all sorts, they were 1% high and 2% for 50 bond lengths, and 1% high and 13% for 53 coordination numbers. No formation energy or thermal conductivity was compared. Magnetisations were compared almost only for alloys rich in Fe, Co and Ni. The spins start parallel, so a dilute alloy can keep a moment here and really be no ferromagnet, as Co₄₅Y₅₅ did, with 0.12 T.", "properties": {"density": {"bar": "missed, with an error in a change of 9%, against a bar of 5.5% and 80% for predicting no change", "least_change_taken_as_resolved": "10%"}, "Young's modulus": {"bar": "missed, with an error in a change of 17% (20% among films), against a bar of 11% and 81% for predicting no change", "least_change_taken_as_resolved": "22%"}}}, "density_g_per_cm3": {"mean": 5.642, "standard_error": 0.008, "cells": 6}, "youngs_modulus_gpa": null, "mean_coordination": {"mean": 11.62, "standard_error": 0.047, "cells": 6}, "mean_bond_length_angstrom": {"mean": 2.952, "standard_error": 0.004, "cells": 6}, "formation_energy_ev_per_atom": {"mean": -0.265, "standard_error": 0.006, "cells": 6}, "reuss_lower_bound_on_youngs_modulus_gpa": null, "neighbours": {"Al": {"Al": {"number": 1.733, "median_distance_angstrom": 2.781}, "B": {"number": 0.733, "median_distance_angstrom": 2.397}, "Zr": {"number": 8.742, "median_distance_angstrom": 2.991}}, "B": {"Al": {"number": 0.772, "median_distance_angstrom": 2.397}, "B": {"number": 0.895, "median_distance_angstrom": 1.761}, "Zr": {"number": 6.693, "median_distance_angstrom": 2.551}}, "Zr": {"Al": {"number": 2.866, "median_distance_angstrom": 2.991}, "B": {"number": 2.085, "median_distance_angstrom": 2.551}, "Zr": {"number": 9.934, "median_distance_angstrom": 3.299}}}, "notes_on_the_results": {"why_null": "Values of youngs_modulus_gpa and reuss_lower_bound_on_youngs_modulus_gpa that aren't known to be sound are left out."}, "run_times": ["melt and quench on the learned potential PET-MAD-S 1.6 (with VASP's single points, to correct its pressure), 6 runs (98 to 102 atoms): 6,636 to 7,596 s each on 4 vCPUs (AMD EPYC, Intel Xeon).", "r²SCAN relaxation in VASP, 6 runs (98 to 102 atoms): 1,506 to 2,323 s each on 16 vCPUs (AMD EPYC, Intel Xeon).", "r²SCAN elastic constants in VASP, 6 runs (98 to 102 atoms): 1,823 to 3,270 s each on 16 vCPUs (AMD EPYC, Intel Xeon)."]}